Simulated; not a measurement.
{"formula": "Hf2NiGa3", "space_group": "Cm", "property": "orbital make-up of the electronic states", "method": {"name": "r²SCAN, with Löwdin's projections of the states", "program": "our DFT code", "known_error": "In our tests on 61 crystals, our DFT code and VASP agreed within 0.05 eV on a centre and 1 point on a share nine times in ten, but another choice of orbitals often changes a share by 10 to 60% of itself, and typically moves a centre by 0.1 eV, or by 0.3 for an early metal's d and 0.7 for a metal's p."}, "notes": ["Our DFT code projects the states on free atoms' orbitals, made orthogonal by Löwdin's method, and our own script averages over energy, so counts and shares are approximate.", "A shell's centre is the mean energy of the middle 80% of its filled states, over all its element's atoms, and its marks are the means around their 10% and 90% points. Its count includes its share of the bonds, so a formally empty shell has one too.", "Energies are from the Fermi level, and states are counted down to −12 eV, or −17 for Hf 5d, Ga 4s and Ga 4p. A shell may have gaps between its marks, so its centre is a mean and needn't be a level. Weight in a distant band can pull a mark far out, and the centre too.", "Densities of states are of both spins, and are converged to about 5%, except beside narrow peaks and in dips. Those at the Fermi level are averaged over about 0.1 eV, so beside a steep edge they take in its tail.", "The rest of the states lies in shells that aren't named, such as most elements' outer s, or in no orbital, as between the atoms. Most metals' empty p shells aren't projected on, so their neighbours' counts and shares take in part of that weight.", "These states are calculated without spin–orbit coupling, which would split Hf 5d."], "structure": {"cell": {"a": 9.684, "b": 4.111, "c": 6.438, "beta": 130.99}, "sites": [["Hf", "2a", 0, 0, 0], ["Hf", "2a", 0.0833, 0, 0.5807], ["Ni", "2a", 0.3704, 0, 0.559], ["Ga", "2a", 0.3769, 0, 0.1773], ["Ga", "2a", 0.6841, 0, 0.9545], ["Ga", "2a", 0.7158, 0, 0.4196]], "relaxed_in": "r²SCAN", "starting_structure": "a calculated one from the Materials Project"}, "values": {"filled_shells": {"Hf 5d": {"electrons_per_atom": 3.1, "centre_eV": -2.32, "lower_mark_eV": -6.6, "upper_mark_eV": -0.3}, "Ni 3d": {"electrons_per_atom": 8.8, "centre_eV": -2.07, "lower_mark_eV": -3.2, "upper_mark_eV": -0.9}, "Ga 4s": {"electrons_per_atom": 1.0, "centre_eV": -7.28, "lower_mark_eV": -10.1, "upper_mark_eV": -3.0}, "Ga 4p": {"electrons_per_atom": 2.4, "centre_eV": -3.5, "lower_mark_eV": -7.9, "upper_mark_eV": -0.9}}, "states_at_the_fermi_level_per_eV_per_atom": 0.4, "mean_states_per_eV_per_atom_in_ranges_from_the_fermi_level": {"−1.5 to 0 eV": 0.66, "−0.3 to 0 eV": 0.55, "0 to 0.3 eV": 0.39, "0 to 1.5 eV": 0.38}, "shares_at_the_fermi_level_percent": {"Hf 5d": 57, "Ni 3d": 20, "Ga 4p": 18, "Ga 4s": 2, "the rest": 4}, "states_at_the_fermi_level_per_eV_per_atom_of_its_element": {"Hf 5d": 0.68, "Ni 3d": 0.48, "Ga 4s": 0.014, "Ga 4p": 0.15}}, "ground_state": {"method": "r²SCAN", "program": "our DFT code", "energy_above_hull_meV_per_atom": 27, "magnetic_order": "none"}, "notes_on_the_results": {"notes": ["Within 1.5 eV of the Fermi level the density of states, per eV and atom and averaged over about 0.1 eV, is highest (0.83) at the lower end of that range. Within 1.5 eV of the Fermi level it is lowest (0.35) at +0.45 eV."]}, "run_times": {"this_property": ["Our DFT code, r²SCAN single point with density of states (6 atoms, 10×10×10 k-mesh, 18×18×18 k-mesh for the density of states): 1.7 min on 16 vCPUs (AMD EPYC)."]}}